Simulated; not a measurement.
{"formula": "BiI", "space_group": "C2/m", "property": "band gap under pressure", "method": {"name": "r²SCAN+rVV10, from cells of slightly less and more volume with the shape and atoms relaxed, at 0 K", "program": "dft", "known_error": "In our tests of r²SCAN on nine mostly stiff crystals without moments, the gap's dE/d ln V was on average 1.0 eV from the measured one and its dE/dP 7 meV per GPa, though a soft crystal's error per GPa can be many times that."}, "notes": ["Its molecules, chains or layers are only weakly bound to one another, so the modulus, and any slope per GPa, is rough.", "The remaining notes are on the crystal's structure and ground state.", "Without spin–orbit coupling, the gap in r²SCAN+rVV10 of a compound of Pb, Bi or Po can be far wider than the real one, as it is in PbTe and Bi₂Te₃.", "With spin–orbit coupling a gap in r²SCAN+rVV10 is usually too narrow, so it needn't be nearer the real one than the gap without."], "caution": "Some of these results are doubtful; see the notes after them.", "structure": {"cell": {"a": 14.649, "b": 4.369, "c": 20.163, "beta": 93.28}, "sites": [["Bi", "4i", -0.0003, 0, 0.1047], ["Bi", "4i", 0.0516, 0, 0.2538], ["Bi", "4i", 0.2595, 0, 0.6054], ["Bi", "4i", 0.3067, 0, 0.7551], ["I", "4i", 0.1047, 0, 0.4392], ["I", "4i", 0.3627, 0, 0.147], ["I", "4i", 0.3645, 0, 0.9405], ["I", "4i", 0.3835, 0, 0.3663]], "relaxed_in": "r²SCAN+rVV10", "starting_structure": "a measured one from the Crystallography Open Database"}, "values": {"gap_slope_with_pressure_meV_per_GPa": -137, "gap_slope_with_log_volume_eV": 1.96, "least_direct_gap_slope_with_log_volume_eV": 2.06, "hydrostatic_bulk_modulus_GPa": 14.4}, "ground_state": {"method": "r²SCAN+rVV10", "program": "dft", "energy_above_hull_meV_per_atom": 13, "band_gap_eV": 0.91, "band_gap_with_spin_orbit_eV": 0.0, "magnetic_order": "none"}, "notes_on_the_results": {"notes": ["With 2% less and more volume (steps of 0.02 in ln V), and the shape and atoms relaxed, the pressure changes by +0.31 and −0.26 GPa, which is a bulk modulus of 14.4 GPa. Each 1% of volume changes a by 0.50%, b by 0.09% and c by 0.43%, and the angles too.", "The r²SCAN+rVV10 gap changes by −40 meV when squeezed and by +39 meV when stretched, so dE/d ln V is 1.96 eV and dE/dP is −136.7 meV per GPa.", "The least direct gap changes by −42 meV when squeezed and by +40 meV when stretched, so its dE/d ln V is 2.06 eV and its dE/dP is −143.0 meV per GPa.", "Spin–orbit coupling closes the gap in r²SCAN+rVV10, so these values, which leave it out, may be far off."]}, "run_times": {"this_property": ["r²SCAN+rVV10 relaxation in a fixed cell, 7 runs (16 atoms, 80 k-points): from 15 s (3 steps) to 87 s (5 steps) on 16 vCPUs, summing to 5.1 min.", "r²SCAN+rVV10 single point with band energies, 3 runs (16 atoms, 48 k-points, bands at 31 k-points): 9 to 26 s each on 16 vCPUs, summing to 55 s.", "Together these used 97 vCPU-minutes."]}}